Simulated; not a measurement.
{"material": "rutile TiO₂ with 1 Al for Ti and 1 Ta for Ti in 16 formula units, in the lowest arrangement found, stress-free", "wanted": "its permittivity, soft modes and gap, as a capacitor's dielectric", "series": ["rutile TiO₂ with 1 Al for Ti in 16 formula units, made neutral, in the lowest arrangement found, stress-free: what makes it neutral changes", "rutile TiO₂ with 1 Al for Ti and 1 M for Ti in 16 formula units, in the lowest arrangement found, stress-free: M changes", "rutile TiO₂ with n times 1 Al for Ti and 1 Ta for Ti, in the lowest arrangement found, stress-free: the share changes", "rutile TiO₂ with 1 M for Ti and 1 Ta for Ti in 16 formula units, in the lowest arrangement found, stress-free: M changes"], "method": "Plane-wave PAW DFT in VASP 6.6.1 (a patched build, r10), at 0 K and without spin, in a neutral periodic cell, Ti₁₄AlTaO₃₂. It has a cutoff of 600 eV, mostly the GW potentials, a correction for Pulay stress, and 8 k-points, moved a quarter of a step off Γ. The learned potential PET-MAD relaxed all 6 distinct arrangements of the added and missing atoms. It then searched for distortions from 190 shaken starts, and PBEsol relaxed its lowest 7 minima and went on from the lowest. The arrangements had two searches, of which the second and longer favoured symmetric ones, and replaced the first only if PBEsol put it 3 meV per formula unit lower. Each functional relaxed the atoms and the lattice itself, and went on downhill wherever a vibration at Γ was unstable, alone or with a strain, whose stiffness was taken from the learned potential. So only distortions with this cell's period were tried. Force constants are by central differences: along all 141 directions in PBEsol, and along the soft and polar ones (18 in r²SCAN+rVV10 and 18 in the LDA) in the others, with PBEsol's between the rest. Optical permittivities and Born charges are by perturbation theory, which VASP doesn't have for meta-GGAs. So each permittivity that is labelled r²SCAN+rVV10 has that functional's structure and forces, but PBEsol's optical part and Born charges on that structure. For fields of 1 MV/cm, the atoms are relaxed at fixed strain under the field's forces on their zero-field Born charges, with the symmetry that the field leaves. Gaps are on a finer mesh through Γ. A hybrid's is for the r²SCAN+rVV10 structure, as PBEsol's gap there plus the hybrid's change from it on a coarse mesh. The dielectric-dependent hybrid is PBE0 with its share of exact exchange set to 1 over PBEsol's mean optical permittivity there.", "definitions": "Permittivities are relative and at fixed strain, for one domain with classical ions at 0 K, and have no part from moving walls, hopping defects or carriers. a, b and c are the conventional axes of the ideal rutile structure, as this cell deforms them. Where it shears them, values along a, b and c are along the three perpendicular directions that lie nearest to them. A mean is a third of the trace. A numerical range is for every force constant being 0.1 eV/Å² stiffer or softer, and a permittivity is given as over a value where a direction that carries a dipole is too flat to resolve. The permittivity between two fields is the change in electric displacement over the change in field, each applied to the relaxed cell. An axis's soft mode is the lowest transverse vibration that gives at least a tenth of the ions' permittivity along it, or else the one that gives most. Where several give about a tenth, a slight change in the forces can change which that is. A negative frequency is an imaginary one. A polar distortion is one that allows a polarisation which the ions on their ideal sites wouldn't, and may be only a dopant's off-centring. Shifts are from the nearest ideal sites, less the anions' mean shift. Their polarisation has no part from the electrons, and includes that of the atoms that move around a dopant or vacancy, which isn't ferroelectricity. Space groups hold within 0.012 Å, and coordinations are Hoppe's effective ones. A cell's framework is the bonds of the cations on Ti's sites, up to 1.3 times each one's mean length. The cell counts as its phase while it keeps most of the ideal framework's bonds, gains few others, and keeps roughly its shape, so it may be tilted, distorted, or rebuilt around a dopant.", "known_errors": ["Against measurements, where the first method is judged by marks that were set beforehand. In these checks alone, a cell with any polar distortion counts as having a 1/ε of 0, since none of the measured crystals is ferroelectric.", "1/ε of rutile, anatase, SnO₂ and GeO₂ at room temperature, in r²SCAN+rVV10, PBEsol and the LDA: 7 values are off by a mean 27%, 31% and 21%, or with signs −23%, −31% and −19% (mark 20%). That misses.", "1/ε of rutile, titanates and BaZrO₃ under 50 K, in r²SCAN+rVV10, PBEsol and the LDA: 6 values are off by a mean 32%, 49% and 31%, or with signs −27%, −49% and −2.7% (mark 20%). That misses.", "1/ε between undoped oxides or their axes, in r²SCAN+rVV10, PBEsol and the LDA: 20 changes are off by 23%, 24% and 26% of their mean size (mark 50%); the sign is right in 20, 20 and 20 of 20 (mark 80%). That passes. Scored again afterwards, with each polar cell's own permittivity: 20 changes are off by 24%, 26% and 26% of their mean size; the sign is right in 20, 19 and 20 of 20.", "1/ε with doping or alloying, in rutile, perovskites and MgO, where Al in rutile has only a sign, in r²SCAN+rVV10, PBEsol and the LDA: 7 changes are off by 132%, 122% and 136% of their mean size (mark 50%); the sign is right in 8, 5 and 7 of 10 (mark 80%). That misses. Scored again afterwards, with each polar cell's own permittivity: 7 changes are off by 62%, 72% and 63% of their mean size; the sign is right in 8, 6 and 7 of 10.", "SrTiO₃'s permittivity between ±1 MV/cm at room temperature, from a fit that is probably extrapolated, and which of two directions in rutile a field lowers more, in r²SCAN+rVV10, PBEsol and the LDA: 1 value is off by 39%, 54% and 17%, or with signs 39%, 54% and 17% (mark 30%); the sign is right in 1, 1 and 1 of 1 (mark 100%). That misses.", "Undoped oxides' soft modes at room temperature, in r²SCAN+rVV10, PBEsol and the LDA: 11 values are off by a mean 17%, 27% and 15%, or with signs −14%, −27% and −9% (mark 15%). That misses.", "Undoped oxides' lattice constants at room temperature, in r²SCAN+rVV10, PBEsol and the LDA: 12 values are off by a mean 0.2%, 0.3% and 1.2%, or with signs −0.2%, −0.3% and −1.2% (mark 0.5%). That passes.", "Undoped oxides' optical permittivity, which for the first method is PBEsol's on its structure, in r²SCAN+rVV10, PBEsol and the LDA: 7 values are off by a mean 15%, 16% and 15%, or with signs 15%, 16% and 15% (mark 10%). That misses.", "Undoped oxides' gaps, mostly optical ones, in HSE06, the dielectric-dependent hybrid, r²SCAN+rVV10, PBEsol and the LDA: 18 values are off by a mean 8%, 6%, 29%, 42% and 40%, or with signs −2.6%, 3.0%, −29%, −42% and −40% (mark 10%); 11 changes are off by 38%, 20%, 38%, 48% and 43% of their mean size (mark 50%); the sign is right in 10, 11, 10, 9 and 10 of 11 (mark 80%). That passes.", "Undoped rutile TiO₂ is much too soft here. Its permittivity in r²SCAN+rVV10 is about 270 along a and 440 along c, against a measured 90 and 167 at room temperature, and 115 and 251 at 4 K (Samara and Peercy). So it probably turns polar too readily with strain or dopants. In PBEsol even the stress-free crystal distorts, by its vibration at (½, ½, ¼), which the real one doesn't.", "A ferroelectric cell's permittivity is that of one frozen domain. So a dopant or strain that makes it more polar can lower it here, and yet raise it at room temperature, by bringing the Curie point nearer. No such permittivity has a check against measurements.", "A finer k-mesh moved a soft mode's force constant by up to 0.1 eV/Å² in rutile, anatase and SrTiO₃, which is about 3% of a permittivity of 100, and 30% of one of 1,000. Equivalent axes can differ by as much. Four cases were repeated whole on finer meshes, which moved their gaps by under 1%.", "In the first 63 repeats in Quantum ESPRESSO, with other potentials, PBEsol's 1/ε differed by a median 3%. Soft crystals differed more: KTaO₃'s permittivity was about 330 here and 2,500 there, and BaO's 109 and 75.", "A doped cell is one arrangement, and not an average over them. So the arrangement, and the cell's shape, can decide the sign of a change, and of a trend with the share.", "The learned potential slightly favours polar forms. Of the first 135 cells that were searched again from another seed, two ended lower, by 1 and 4 meV per formula unit. "], "doubts": ["Some of these results are doubtful; see the notes after them."], "static_permittivity_along_a_b_c": {"r²SCAN+rVV10": [198, 198, 259], "PBEsol": [348, 348, 570], "LDA": [156, 156, 221]}, "mean_static_permittivity": {"r²SCAN+rVV10": 218, "PBEsol": 423, "LDA": 177}, "principal_static_permittivities": {"r²SCAN+rVV10": [181, 215, 259], "PBEsol": [297, 399, 570], "LDA": [145, 166, 221]}, "optical_permittivity_along_a_b_c": {"PBEsol on the r²SCAN+rVV10 structure": [6.96, 6.96, 8.27], "PBEsol": [6.91, 6.91, 8.26], "LDA": [6.99, 6.99, 8.29]}, "along c (the most polarisable axis in PBEsol)": {"static_permittivity's_numerical_range": {"r²SCAN+rVV10": [244, 277], "PBEsol": [489, 700], "LDA": [210, 232]}, "permittivity_between_fields_of_±1_MV_per_cm": {"r²SCAN+rVV10": 213, "PBEsol": 284, "LDA": 193}, "polarisation_gained_in_each_field_uC_per_cm2": {"r²SCAN+rVV10": [18.79, 18.79], "PBEsol": [25.09, 25.09], "LDA": [16.99, 16.99]}, "energy_stored_in_each_field_J_per_cm3": {"r²SCAN+rVV10": [8.69, 8.69], "PBEsol": [9.92, 9.92], "LDA": [7.96, 7.96]}}, "soft_mode_along_a_b_c_per_cm": {"r²SCAN+rVV10": [77, 77, 76], "PBEsol": [49, 49, 52], "LDA": [78, 78, 83]}, "its_share_of_the_ions'_permittivity": {"r²SCAN+rVV10": [0.27, 0.27, 0.19], "PBEsol": [0.2, 0.2, 0.53], "LDA": [0.19, 0.19, 0.13]}, "the_cell's_lowest_and_highest_optical_vibration_per_cm": {"PBEsol": [49, 811]}, "gap_eV": {"r²SCAN+rVV10": 2.23, "PBEsol": 1.87, "LDA": 1.86, "HSE06": 3.42, "dielectric-dependent hybrid": 3.09}, "dielectric-dependent_hybrid's_share_of_exact_exchange": 0.135, "space_group": {"r²SCAN+rVV10": "Fmmm", "PBEsol": "Fmmm", "LDA": "Fmmm"}, "a_b_c_A": {"r²SCAN+rVV10": [4.581, 4.581, 2.951], "PBEsol": [4.591, 4.591, 2.941], "LDA": [4.551, 4.551, 2.922]}, "angles_deg": {"r²SCAN+rVV10": [90.0, 90.0, 89.9], "PBEsol": [90.0, 90.0, 89.9], "LDA": [90.0, 90.0, 89.9]}, "volume_per_formula_unit_A3": {"r²SCAN+rVV10": 30.97, "PBEsol": 31.0, "LDA": 30.25}, "mean_polar_shift_of_Ti_along_a_b_c_A": {"r²SCAN+rVV10": [0.0, 0.0, 0.0], "PBEsol": [0.0, 0.0, 0.0], "LDA": [0.0, 0.0, 0.0]}, "what_explains_them_in_r²SCAN+rVV10": {"by_element": {"Ti": {"mean_bond_A": 1.953, "shortest_bond_A": 1.896, "coordination": 5.9, "largest_shift_A": 0.1, "mean_PBEsol_born_charge_along_a_b_c_e": [6.15, 6.15, 7.44]}, "Ta": {"mean_bond_A": 1.979, "shortest_bond_A": 1.971, "coordination": 6.0, "largest_shift_A": 0.0, "mean_PBEsol_born_charge_along_a_b_c_e": [6.87, 6.87, 8.93]}, "Al": {"mean_bond_A": 1.911, "shortest_bond_A": 1.903, "coordination": 6.0, "largest_shift_A": 0.0, "mean_PBEsol_born_charge_along_a_b_c_e": [3.66, 3.66, 3.91]}, "O": {"largest_shift_A": 0.05, "mean_PBEsol_born_charge_along_a_b_c_e": [-3.02, -3.02, -3.66]}}, "framework's_bonds": {"ideal": 96, "lost": 0, "new": 0}, "valence_edge": {"over_the_mean_potential_at_the_oxygen_cores_eV": 122.78, "elements'_shares": {"O": 0.98}}, "conduction_edge": {"over_the_mean_potential_at_the_oxygen_cores_eV": 125.01, "elements'_shares": {"Ti": 0.95}}}, "changes": {"from": "rutile TiO₂, stress-free", "1000 over the mean static permittivity": {"r²SCAN+rVV10": 1.5, "PBEsol": 0.3, "LDA": 1.5, "methods_agree_on_the_sign": "too close to tell"}, "the permittivity between fields of ±1 MV/cm along the most polarisable axis": {"r²SCAN+rVV10": -91.0, "PBEsol": -131.0, "LDA": -79.0, "methods_agree_on_the_sign": "yes"}, "the gap, in eV": {"r²SCAN+rVV10": 0.02, "PBEsol": 0.0, "LDA": 0.02, "HSE06": 0.02, "dielectric-dependent hybrid": 0.09, "methods_agree_on_the_sign": "too close to tell"}}, "r²SCAN+rVV10_structure": {"cell_A": [[4.586, 4.586, 5.903], [4.586, 4.586, -5.903], [-4.577, 4.577, -5.903]], "fractional_positions": {"Ti": "0.1250 0.3750 0.0000; 0.9931 0.0069 0.9859; 0.3750 0.1250 0.0000; 0.1211 0.8789 0.5000; 0.9925 0.4927 0.5000; 0.2427 0.2425 0.5000; 0.6289 0.3711 0.5000; 0.5073 0.0075 0.5000; 0.2429 0.7571 0.9859; 0.6250 0.8750 0.0000; 0.5071 0.4929 0.0141; 0.8750 0.6250 0.0000; 0.7569 0.2431 0.0141; 0.7575 0.7573 0.5000", "Ta": "0.3750 0.6250 0.5000", "Al": "0.8750 0.1250 0.5000", "O": "0.0930 0.0999 0.5000; 0.2234 0.2778 0.6955; 0.4728 0.0272 0.6956; 0.0278 0.4734 0.3045; 0.0971 0.5988 0.9984; 0.2772 0.2228 0.3044; 0.1512 0.1529 0.9984; 0.3488 0.3471 0.0016; 0.5988 0.0971 0.0016; 0.0237 0.9763 0.7975; 0.2780 0.7220 0.8042; 0.1494 0.6536 0.5000; 0.3464 0.8506 0.5000; 0.5291 0.4709 0.8082; 0.2209 0.7791 0.1918; 0.4036 0.3994 0.5000; 0.6006 0.5964 0.5000; 0.7762 0.2238 0.8042; 0.4720 0.5280 0.1958; 0.6570 0.1501 0.5000; 0.8499 0.3430 0.5000; 0.7263 0.2737 0.2025; 0.9738 0.0262 0.1958; 0.7222 0.7766 0.6955; 0.9728 0.5272 0.6956; 0.5266 0.9722 0.3045; 0.4012 0.9029 0.9984; 0.7772 0.7228 0.3044; 0.6529 0.6512 0.0016; 0.8471 0.8488 0.9984; 0.9029 0.4012 0.0016; 0.9001 0.9070 0.5000"}}, "notes_on_the_results": {"doubts": ["The functionals differ more than twofold on the static permittivity along c (the most polarisable axis in PBEsol)."]}, "run_times": ["a search with the learned potential PET-MAD, 4 runs (48 atoms): 206 to 311 s each on 16 vCPUs (AMD EPYC).", "a search with the learned potential PET-MAD, 4 runs (48 atoms): 188 to 303 s each on 32 vCPUs (AMD EPYC, Intel Xeon).", "PBEsol relaxation in VASP, 29 runs (48 atoms): 145 to 1,256 s each on 32 vCPUs (AMD EPYC, Intel Xeon).", "PBEsol forces on displaced atoms in VASP, 8 runs (48 atoms): 1,106 to 2,402 s each on 32 vCPUs (AMD EPYC, Intel Xeon).", "r²SCAN+rVV10 relaxation in VASP, 4 runs (48 atoms): 408 to 1,900 s each on 32 vCPUs (AMD EPYC, Intel Xeon).", "PBEsol permittivity and Born charges by perturbation theory in VASP, 3 runs (48 atoms): 2,112 to 5,098 s each on 32 vCPUs (AMD EPYC, Intel Xeon).", "r²SCAN+rVV10 forces on displaced atoms in VASP, 6 runs (48 atoms): 1,173 to 2,011 s each on 32 vCPUs (AMD EPYC, Intel Xeon).", "r²SCAN+rVV10 relaxation under constant forces in VASP, 2 runs (48 atoms): 2,415 to 2,729 s each on 32 vCPUs (AMD EPYC, Intel Xeon).", "r²SCAN+rVV10 levels on a fine mesh in VASP (48 atoms): 1,117 s on 32 vCPUs (Intel Xeon).", "PBEsol relaxation under constant forces in VASP (48 atoms): 1,142 s on 32 vCPUs (AMD EPYC).", "PBEsol levels on a fine mesh in VASP, 5 runs (48 atoms): 595 to 1,255 s each on 32 vCPUs (AMD EPYC, Intel Xeon).", "LDA relaxation in VASP, 4 runs (48 atoms): 184 to 1,072 s each on 32 vCPUs (AMD EPYC).", "LDA forces on displaced atoms in VASP, 4 runs (48 atoms): 240 to 1,380 s each on 32 vCPUs (AMD EPYC, Intel Xeon).", "LDA permittivity and Born charges by perturbation theory in VASP (48 atoms): 3,231 s on 32 vCPUs (AMD EPYC).", "LDA relaxation under constant forces in VASP (48 atoms): 415 s on 32 vCPUs (Intel Xeon).", "LDA levels on a fine mesh in VASP (48 atoms): 1,224 s on 32 vCPUs (AMD EPYC).", "HSE06 single point in VASP, 4 runs (48 atoms): 3,194 to 5,004 s each on 32 vCPUs (AMD EPYC).", "dielectric-dependent hybrid single point in VASP (48 atoms): 2,677 s on 32 vCPUs (AMD EPYC)."]}